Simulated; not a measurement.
{"formula": "Ti5Nb5Sb6", "space_group": "Amm2", "property": "relaxed structure and formation energy", "method": {"name": "r²SCAN", "program": "dft", "known_error": "On compounds other than oxides and halides in our tests, it missed measured formation enthalpies by 0.06 eV per atom and volumes by 1.6% on average. Its competing phases and elements may have used any of our builds. Put on one zero, their energies agreed within 0.13 meV per atom in nine of ten, but about one magnetic run in fifty ended in another state."}, "notes": ["A learned potential took the relaxation's first steps, and DFT finished it. No distortion of lower symmetry was looked for, except any that an order of spins or orbitals brings, so the crystal may be unstable against one.", "The values with spin–orbit coupling rest on a further run, with no atom moved. All the others leave it out.", "The hull is built from a list of measured and predicted phases of these elements, in the same method. Most of those were relaxed by a learned potential and then loosely by DFT, which in a few left the potential's cell as it was.", "In our tests the cohesive energies of 22 transition metals missed by 0.4 eV per atom on average, and a compound carries its elements' errors in proportion.", "The states at the Fermi level are averaged over about 0.1 eV.", "A label such as Ti1 counts that element's sites, in the structure's order.", "The formation energy is relative to ω-Ti (lower in r²SCAN than its usual form), bcc Nb and rhombohedral Sb.", "Our list of phases has no other structure of this formula, so none was compared."], "structure": {"cell": {"a": 5.393, "b": 13.974, "c": 8.115}, "sites": [["Ti", "2a", 0, 0, 0], ["Ti", "8f", 0.243, 0.1672, 0.2294], ["Nb", "2b", 0.5, 0, 0.5189], ["Nb", "4d", 0, 0.1364, 0.5913], ["Nb", "4e", 0.5, 0.0993, 0.828], ["Sb", "2a", 0, 0, 0.3493], ["Sb", "2b", 0.5, 0, 0.1339], ["Sb", "4d", 0, 0.1851, 0.9172], ["Sb", "4e", 0.5, 0.2043, 0.5244]], "relaxed_in": "r²SCAN", "before_relaxation": {"source": "a calculated one from the Alexandria database", "space_group": "Amm2", "cell": {"a": 5.407, "b": 14.015, "c": 8.138}, "sites": [["Ti", "2a", 0, 0, 0], ["Ti", "8f", 0.2438, 0.1671, 0.233], ["Nb", "2b", 0.5, 0, 0.5215], ["Nb", "4d", 0, 0.1343, 0.597], ["Nb", "4e", 0.5, 0.0998, 0.8328], ["Sb", "2a", 0, 0, 0.3505], ["Sb", "2b", 0.5, 0, 0.1376], ["Sb", "4d", 0, 0.1865, 0.9222], ["Sb", "4e", 0.5, 0.204, 0.5286]]}}, "values": {"formation_energy_eV_per_atom": -0.383, "energy_above_hull_meV_per_atom": 100, "cohesive_energy_eV_per_atom": 4.81, "band_gap_eV": 0.0, "states_at_fermi_level_per_eV_per_atom": 0.57, "unenhanced_sommerfeld_coefficient_mJ_per_K2_per_mol_of_atoms": 1.34, "density_g_per_cm3": 7.79, "volume_Å3_per_atom": 19.11, "magnetic_order": "none", "formation_energy_with_spin_orbit_eV_per_atom": -0.382, "band_gap_with_spin_orbit_eV": 0.0, "states_at_fermi_level_with_spin_orbit_per_eV_per_atom": 0.57, "dimensions_of_bonding": 3, "is_polar": true, "nearest_neighbours_Å": {"Ti–Ti": 2.62, "Ti–Sb": 2.67, "Nb–Sb": 2.73, "Nb–Nb": 2.78}, "neighbours": {"Ti1": "5 Sb (2 at 2.67, 1 at 2.83 and 2 at 2.91 Å), 4 Ti at 3.26 Å and 4 Nb at 3.34 Å", "Ti2": "3 Ti (1 at 2.62, 1 at 2.77 and 1 at 3.26 Å), 6 Sb at 2.81 to 2.88 Å and 2 Nb at 3.24 Å", "Nb1": "5 Sb (2 at 2.86, 2 at 3.03 and 1 at 3.12 Å) and 6 Nb (2 at 2.87 and 4 at 3.35 Å)", "Nb2": "5 Sb at 2.73 to 2.91 Å, 4 Ti at 3.24 Å and 4 Nb at 3.35 Å", "Nb3": "4 Nb (1 at 2.78, 1 at 2.87 and 2 at 3.35 Å), 5 Sb at 2.84 to 3.17 Å and 2 Ti at 3.34 Å", "Sb1": "4 Nb (2 at 2.74 and 2 at 3.03 Å), 5 Ti (1 at 2.83 and 4 at 2.85 Å) and 2 Sb at 3.21 Å", "Sb2": "6 Ti (4 at 2.82 and 2 at 2.91 Å), 3 Nb (2 at 2.84 and 1 at 3.12 Å) and 2 Sb at 3.21 Å", "Sb3": "5 Ti (1 at 2.67, 2 at 2.86 and 2 at 2.88 Å), 4 Nb (1 at 2.73, 1 at 2.87 and 2 at 3.04 Å) and 2 Sb at 3.23 Å", "Sb4": "4 Ti at 2.81 Å, 5 Nb at 2.86 to 3.17 Å and 2 Sb at 3.23 Å"}, "lowest_mixture_of_other_formulas": [{"formula": "TiSb", "space_group": "P6_3/mmc", "share_of_atoms": 0.438, "formation_energy_eV_per_atom": -0.567, "structure_is_from": "the Materials Project"}, {"formula": "Nb3Sb", "space_group": "Pm-3n", "share_of_atoms": 0.375, "formation_energy_eV_per_atom": -0.364, "structure_is_from": "the Materials Project"}, {"formula": "Ti3NbSb2", "space_group": "Immm", "share_of_atoms": 0.188, "formation_energy_eV_per_atom": -0.528, "structure_is_from": "our own calculations"}], "energy_above_that_mixture_meV_per_atom": 100}, "notes_on_the_results": {"notes": ["No lower state came from starting with parallel spins."]}, "run_times": {"relaxation_and_ground_state": ["The learned potential PET-MAD, first guess at the structure, which DFT may not use (16 atoms): 12 s on 4 vCPUs (Intel Xeon).", "r²SCAN single point, 2 runs (16 atoms): 25 s (120 k-points, light settings) and 58 s (45 k-points, spin-polarised) on 4 vCPUs (Intel Xeon).", "r²SCAN single point, 3 runs (16 atoms): from 15 s (120 k-points, spin-polarised, light settings) to 28 s (288 k-points) on 16 vCPUs (Intel Xeon), summing to 62 s.", "r²SCAN relaxation (16 atoms, 120 k-points, 7 steps): 39 s on 16 vCPUs (Intel Xeon).", "r²SCAN single point with band energies (16 atoms, 160 k-points, bands at 137 k-points): 48 s on 16 vCPUs (Intel Xeon).", "r²SCAN single point with density of states (16 atoms, 90 k-points, 720-point k-mesh for the density of states): 45 s on 16 vCPUs (Intel Xeon).", "r²SCAN+SOC single point with density of states (16 atoms, 90 k-points, 720-point k-mesh for the density of states): 1.9 min on 16 vCPUs (Intel Xeon).", "Together these used 89 vCPU-minutes."]}}